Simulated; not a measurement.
{"formula": "LaSc2O2N", "space_group": "P-3m1", "property": "relaxed structure and formation energy", "method": {"name": "r²SCAN", "program": "dft", "known_error": "On oxides and halides in our tests, it missed measured formation enthalpies by 0.07 eV per atom and volumes by 1% on average. Its competing phases and elements may have used any of our builds. Put on one zero, their energies agreed within 0.13 meV per atom in nine of ten, but about one magnetic run in fifty ended in another state."}, "notes": ["A learned potential took the relaxation's first steps, and DFT finished it. No distortion of lower symmetry was looked for, except any that an order of spins or orbitals brings, so the crystal may be unstable against one.", "The hull is built from a list of measured and predicted phases of these elements, in the same method. Most of those were relaxed by a learned potential and then loosely by DFT, which in a few left the potential's cell as it was.", "In our tests the cohesive energies of 22 transition metals missed by 0.4 eV per atom on average, and a compound carries its elements' errors in proportion.", "The states at the Fermi level are averaged over about 0.1 eV.", "Our list of phases has no other structure of this formula, so none was compared."], "values": {"formation_energy_eV_per_atom": -2.844, "energy_above_hull_meV_per_atom": 55, "cohesive_energy_eV_per_atom": 6.59, "band_gap_eV": 0.0, "states_at_fermi_level_per_eV_per_atom": 0.18, "unenhanced_sommerfeld_coefficient_mJ_per_K2_per_mol_of_atoms": 0.42, "density_g_per_cm3": 5.9, "volume_Å3_per_atom": 12.9, "magnetic_order": "none", "dimensions_of_bonding": 3, "is_polar": false, "nearest_neighbours_Å": {"Sc–O": 2.19, "Sc–N": 2.26, "La–O": 2.63}, "neighbours": {"La": "6 O at 2.63 Å and 6 La at 3.23 Å [LaO₆ octahedron, angles 76 to 104°]", "Sc": "3 O at 2.19 Å and 3 N at 2.26 Å [ScO₃N₃ octahedron, angles 87 to 95°]", "O": "3 Sc at 2.19 Å and 3 La at 2.63 Å", "N": "6 Sc at 2.26 Å"}, "shortest_distances_of_other_pairs_Å": {"Sc–Sc": 3.16, "La–Sc": 3.53}, "lowest_mixture_of_other_formulas": [{"formula": "Sc3ON2", "space_group": "Immm", "share_of_atoms": 0.5, "formation_energy_eV_per_atom": -2.604, "structure_is_from": "Alexandria"}, {"formula": "LaScO3", "space_group": "Pnma", "share_of_atoms": 0.417, "formation_energy_eV_per_atom": -3.833, "structure_is_from": "the Materials Project"}, {"formula": "La", "share_of_atoms": 0.083}], "energy_above_that_mixture_meV_per_atom": 55}, "structure": {"cell": {"a": 3.234, "c": 8.541}, "sites": [["La", "1a", 0, 0, 0], ["Sc", "2d", "1/3", "2/3", 0.3509], ["O", "2d", "1/3", "2/3", 0.783], ["N", "1b", 0, 0, 0.5]], "relaxed_in": "r²SCAN", "before_relaxation": {"source": "a calculated one from the Open Quantum Materials Database", "space_group": "P-3m1", "cell": {"a": 3.238, "c": 8.43}, "sites": [["La", "1a", 0, 0, 0], ["Sc", "2d", "1/3", "2/3", 0.3501], ["O", "2d", "1/3", "2/3", 0.7879], ["N", "1b", 0, 0, 0.5]]}}, "notes_on_the_results": {"notes": ["Through its 6 O, La shares edges with 6 La and 6 Sc, and corners with 6 Sc. Through its 3 O and 3 N, Sc shares edges with 3 La and 9 Sc, and corners with 3 La and 3 Sc (Sc–N–Sc 180°).", "The formation energy is relative to double hcp La, hcp Sc (ferromagnetic in r²SCAN, unlike the real metal; the moments lower that metal by about 40 meV per Sc atom), O₂ molecules and N₂ molecules.", "No lower state came from starting with parallel or opposed spins.", "Its electrons could fill whole bands, but these overlap the next by at least 1.60 eV."]}, "run_times": {"relaxation_and_ground_state": ["The learned potential PET-MAD, first guess at the structure, which DFT may not use (6 atoms): 13 s on 4 vCPUs (AMD EPYC).", "r²SCAN single point, 8 runs: from 6 s (6 atoms, 576 k-points, light settings) to 14 s (12 atoms, 242 k-points, spin-polarised, light settings) on 4 vCPUs (AMD EPYC), summing to 71 s.", "r²SCAN single point, 2 runs (12 atoms, 288 k-points, spin-polarised, light settings): 10 to 16 s each on 16 vCPUs (AMD EPYC).", "r²SCAN relaxation (6 atoms, 576 k-points, 6 steps): 11 s on 4 vCPUs (AMD EPYC).", "r²SCAN relaxation (6 atoms, 1,125 k-points, 4 steps): 7 s on 16 vCPUs (AMD EPYC).", "r²SCAN single point with band energies (6 atoms, 576 k-points, bands at 323 k-points): 12 s on 4 vCPUs (AMD EPYC).", "Together these used 16 vCPU-minutes."]}}